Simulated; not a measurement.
{"film": "amorphous In–Ga–Zn oxide (In:Ga:Zn = 1:4:1)", "defect": "a proton", "series": "Protons in whole cells of amorphous In–Ga–Zn oxides, from film to film", "method": "Plane-wave PAW DFT in our DFT code, at the one k-point (¼, ¼, ¼) and at the film's own fixed lattice. r²SCAN found the structures, with the middle of a smooth cutoff at 330 eV in the searches and then at 540 eV. HSE06, DD-PBE0 and HISS are single points at those structures, at 510 eV. DD-PBE0 has 1/ε∞ = 0.294 of exact exchange, by the film's calculated ε∞, and HISS is a double range-separated hybrid. An even number of electrons was relaxed without spin, and then tested for a lower magnetic state in r²SCAN, but not in the hybrids. \"HSE06, relaxed\" has each structure converged again in HSE06. The search alone was at the k-point (½, ½, ½). A site is named by the metals about its O in the perfect film. The proton was relaxed from three starts on every O, and from more on the lower ones, with no anneal of the film. The hydride was relaxed in holes throughout the cell, and again about the lowest. A minimum or a hop wasn't kept if its atoms that move over 0.5 Å are 20 or more, and form a chain across the cell, and so join their own images. A glass can relax for good when it's disturbed. So at low or limiting minima the defect was undone and the film relaxed, and any gain of over 0.05 eV was added back there, and at each minimum that is nearer to that film than to the first. That test can miss a gain, so a low site may still owe some of its depth to one. It can also find a gain that a form hadn't taken, which puts that form too high. At −1, H was also searched throughout the cell as a hydroxyl beside two electrons that metals trap, mostly by drawing two metals together as the O between them made way. That search was at (¼, ¼, ¼), and passed over any form whose undoing left the glass itself lower. Each such form has its own correction for images. It had no hops, so how fast it arises is unknown. Hops between those minima were then tried in rounds, the likeliest to carry the flow first, by nudged elastic bands or from guessed saddles, and each saddle was converged and relaxed down both sides. It gets the lesser of their gains, and lies no lower than either. A converged elastic band also joins its own ends, at its top, and a low one that failed to was run longer, with twice the images. A band can step over a narrow saddle or a gain, or pass through a minimum or a hop that spans the cell, and so may join its ends too low. The search paired only minima whose O lie within 3.5 Å in the perfect film, and tried at most two hops between two O. But the film can shift two O together, so a last stage also allowed pairs whose O lie further apart, and any hop that was guessed to be low. It tried those that were likely to lower the way across, in up to six rounds. The long-range barrier is the top of the lowest way that was found from a site to its own periodic image, over the cell's lowest site, without the zero-point energy. The diffusivity D is that of one defect in equilibrium on the whole periodic network, as the mean of three axes. The search aims at the lowest way in any direction, so D is often that of one channel, which repeats from cell to cell. Rates are from harmonic transition-state theory with quantum modes and no thermal expansion, times Skodje and Truhlar's tunnelling factor for a parabolic barrier. A prefactor is one saddle's rate divided by exp(−barrier/kT), so it includes the zero-point energy, which the barrier leaves out. Every method's rate has r²SCAN's prefactor, in which any other mode within 15 cm⁻¹ of zero counts as 15. The modes are the whole cell's, at the search's settings. A site's share of the time includes its vibrations' free energy, and a rate from the lowest site counts only for that site's share. Only the sites and saddles that matter most were converged at 540 eV, and have their own hybrids and modes. The rest keep the search's energies, moved as those moved on average, though a hybrid can reorder them by a few tenths of an eV. A linear fit of ours, of the hybrids' energies to interatomic distances, then picked any further minima of charge +1 that a hybrid might put under the lowest, and up to three of those were converged too. One was passed over if it lay in another relaxed film, or if its own or a neighbour's undoing showed a gain in r²SCAN, or by that fit one of over half its depth in a hybrid. No value is the fit's. It also picked saddles to converge, where their assumed heights made a hybrid's way across seem too low or too high. A step's free energy is never taken as lower than that of either end. Where unconverged minima more than halved D in that way, the weightiest were converged too. A missed hop would make D too low, and a missed deeper site too high. A real film also has rarer and deeper sites than one cell, and other defects that trap, so fewer defects should move more slowly there. A formation energy has the Fermi level at the same method's conduction edge, with the atoms at rest, counts O from ½O₂ and H from ½H₂, and has Kumagai and Oba's correction for a charge's images, as the mean over the cell's converged structures at that charge. The level is the Fermi level at which the lowest forms that were found at the two charges tie, wherever they lie in the cell. It's counted from that edge, so one in the gap is negative. D at the edge is for the Fermi level at the conduction edge, if the proton freely becomes the cell's lowest hydride or, where that was searched, its lowest hydroxyl beside two trapped electrons, which are assumed not to move. It counts H's own three modes in each. A hydride can in fact hop, which may raise it by several decades where the (+1/−1) level is in the gap, while a lower form at −1 would lower it. In, Ga and Zn count as bonded to O within 2.65, 2.35 and 2.5 Å, and to H within 2.45, 2.2 and 2.25. A bond to O is broken or made if it passes that by 0.15 Å on both sides.", "film's_making": "The film is modelled by 8 cubic, periodic and stoichiometric cells of 174 atoms, with no surface and no hydrogen of their own. A learned potential cooled each from a melt, at 10 K/ps from 1,900 to 700 K, at no pressure. r²SCAN relaxed the cells to zero pressure, though a cube keeps a shear stress of about 1 GPa, and aged them: it put a vacancy (neutral, and +2) or a proton at each O, or a hydride beside each metal atom, relaxed, undid that and relaxed again, and kept any form that was over 0.04 eV lower with no O–O or metal–metal bond. A wider search can still find lower ones. A sputtered or ALD film isn't made so, and its structure may differ.", "known_errors": "In six cells of different compositions, r²SCAN's search went on with more starts at every O and about 70% more hops, but within its limits on which minima it pairs. That moved the barrier by at most 0.04 eV (3%), and D at 300 °C by at most 0.4 of a decade. An anneal by a learned potential, of 32 ps at up to 900 K, then led to a deeper site in two, by 0.12 and 0.18 eV (9 and 15% of the barrier, and about a decade in D), or in all six, by up to 0.5, if changes that span the cell count. In 14 cells the lowest site and the two weightiest saddles were converged again in a cell eight times as large, in r²SCAN at the lower cutoff and with no new search. The heights of 27 saddles moved by 0.12 eV (root mean square; 9% of the mean barrier), and by up to 0.3, while 1 didn't converge. None of those cells was of lowered density. Some of a site's depth in a hybrid may be a gain of the film's that r²SCAN lacks. The remaining tests were of single hops in such films. At the full cutoff and with opposite finite differences, 12 hops' r²SCAN prefactors moved by 0.08 of a decade (root mean square; 20%), but the harmonic approximation itself wasn't tested. At the same structures, 31 r²SCAN barriers differed in VASP by 0.05 eV (root mean square; 6%). Against the RPA at the same structures, 36 barriers of defects with H were on average 12% lower in r²SCAN, and 7 to 8% in HSE06 and DD-PBE0, while HISS's scattered by 12%. For 24 of bare vacancies, the root mean square difference was 5% in HSE06 and DD-PBE0, 10% in r²SCAN and 14% in HISS.", "lab_check": "For H⁺ in crystalline In₂O₃, HSE06's diffusivity at 450 °C was 6 times the measured one, within our bar of 30 times, but its activation energy was 44% (0.21 eV) too high, which misses our bar of 25%. In amorphous InGaZnO₄, HSE06's diffusivity (a geometric mean of eight cells) was off from four measured ones by a factor of 12 (from the logarithms' root mean square), within the bar of 30, being about 12 times too low at 100 °C and 19 times too high at 400. Its activation energy was 54% (0.44 eV) over the slope through those four, which misses the bar of 25%, and the other methods' were 46 to 68% over. The search was widened after the first comparison, in which HSE06 had a factor of 14 and 61%. The four are from one study, by way of a later paper's figure, of films rich in H whose ratio we took to be 1:1:1, and don't lie on one line: deuterium's slope up to 200 °C is 0.89 eV, and H's from 300 °C is 1.29. In crystalline ZnO, where we set no bar as measured slopes disagree, HSE06's diffusivity at 300 °C was about 85 times two measured ones, which traps may lower. Models of films' anneals and transistors' drift that were built on like calculations have missed their tests against measurements.", "cell": {"name": "cell 8", "atoms": "In12 Ga48 Zn12 O102", "side_Å": 12.8, "film's_density_g/cm³": 5.53, "defects_per_cm³": "5e+20"}, "search": "456 relaxations and 368 tried hops (8 of them in the last stage) gave 283 minima and 291 saddles that were kept. Of those, 4 sites and 15 tops were converged at 540 eV and kept, which in r²SCAN at 300 °C have 99% of the defect's time and 81% of the resistance. The main ones are given.", "lowest_sites": [{"site": "O 152 (InGaZn)", "hydrogen": [{"nearest_O_Å": 0.981, "next_O_Å": 1.96, "between_those_O_Å": 2.93, "nearest_O's_metals": "Ga at 1.84 Å (4 O), Zn at 2.05 Å (4 O)", "Bader_charge_e": 0.62}], "film's_change": {"furthest_move": "O by 0.83 Å", "move_over_0.5_Å": "2 O", "bonds_broken": "1 In–O and 1 Ga–O", "bonds_made": "1 In–O"}, "over_the_lowest_eV": {"r²SCAN": 0.0, "HSE06": 0.0, "DD-PBE0": 0.0, "HISS": 0.0, "HSE06, relaxed": 0.0}, "share_of_the_defect's_time_in_r²SCAN": {"100 °C": "98%", "400 °C": "83%"}}, {"site": "O 152 (InGaZn)", "hydrogen": [{"nearest_O_Å": 0.971, "next_O_Å": 2.06, "between_those_O_Å": 2.95, "nearest_O's_metals": "Ga at 1.83 Å (4 O), Zn at 2.02 Å (4 O)", "Bader_charge_e": 0.6}], "film's_change": {"furthest_move": "O by 0.64 Å", "move_over_0.5_Å": "2 O", "bonds_broken": "1 In–O and 1 Ga–O", "bonds_made": "1 In–O"}, "over_the_lowest_eV": {"r²SCAN": 0.13, "HSE06": 0.12, "DD-PBE0": 0.11, "HISS": 0.07, "HSE06, relaxed": 0.12}, "share_of_the_defect's_time_in_r²SCAN": {"100 °C": "2%", "400 °C": "13%"}}], "lowest_way_across_in_r²SCAN": {"steps": 30, "sites": "O 133 (Ga3), O 92 (Ga2Zn2), O 136 (Ga3), O 90 (Ga2Zn), O 173 (Ga3Zn), O 154 (GaZn2), O 161 (InGaZn), O 164 (InGaZn), O 139 (Ga3), O 98 (InGa2), O 141 (InGaZn), O 160 (InGa2), O 145 (InGaZn), O 133 (Ga3)"}, "limiting_steps": [{"step": "the proton moves to another O", "top": "a saddle", "sites": ["InGa2", "InGaZn"], "H_moves_Å": 1.6, "film's_change": {"furthest_move": "Zn by 0.46 Å", "bonds_broken": "1 Zn–O"}, "hydrogen": [{"nearest_O_Å": 1.206, "next_O_Å": 1.29, "between_those_O_Å": 2.47, "nearest_O's_metals": "Ga at 1.93 Å (5 O), In at 2.11 Å (5 O)", "Bader_charge_e": 0.61}], "atoms_within_3.5_Å_of_the_moving_H_xyz": "H 0.00 0.00 0.00; O 0.25 -0.97 -0.67; O -0.45 1.15 0.37; Ga 0.60 2.13 -0.81; In -1.83 -1.29 -0.83; Zn 2.70 -0.14 0.46; O 2.27 1.36 -0.84; Ga 0.94 -2.70 -0.16; Ga -0.76 1.83 2.15; O -2.52 -0.98 1.22; O -0.69 1.97 -2.13; O -0.23 0.33 3.04; In -1.00 -1.53 2.68; O -0.28 -2.97 1.33; Zn 0.33 -0.59 -3.30; O 2.27 -2.28 1.10; O -3.10 0.13 -1.55", "imaginary_wavenumber_cm⁻¹": 1099, "over_the_lowest_site_eV": {"r²SCAN": 1.6, "HSE06": 1.64, "DD-PBE0": 1.69, "HISS": 1.81, "HSE06, relaxed": 1.6}, "prefactor_from_r²SCAN's_lowest_site_THz": {"100 °C": 5800.0, "200 °C": 1800.0, "300 °C": 900.0, "400 °C": 570.0}, "share_of_the_network's_resistance_in_r²SCAN": {"100 °C": "31%", "400 °C": "16%"}}, {"step": "the proton turns on its O", "top": "a saddle", "sites": ["GaZn2"], "H_moves_Å": 2.36, "film's_change": {"furthest_move": "O by 0.40 Å"}, "hydrogen": [{"nearest_O_Å": 0.975, "next_O_Å": 2.2, "between_those_O_Å": 2.91, "nearest_O's_metals": "Ga at 1.95 Å (5 O), Zn at 2.03 Å (5 O), Zn at 2.28 Å (5 O)", "Bader_charge_e": 0.57}], "atoms_within_3.5_Å_of_the_moving_H_xyz": "H 0.00 0.00 0.00; O -0.68 0.07 0.69; Zn -1.75 -0.51 -0.94; Ga 0.79 0.15 1.97; O -0.02 -1.26 -1.81; O 1.44 -1.44 1.13; O 1.92 1.39 1.17; O -1.65 1.23 -1.91; O -0.47 2.86 0.16; O -1.57 -2.45 0.06; Ga -0.22 2.42 -1.66; Ga 0.10 -3.00 -1.03; Zn -2.07 1.11 2.18; O -0.24 1.59 2.77; O 1.47 1.92 -2.25; Zn 3.06 -1.39 0.13; Ga 0.97 3.03 1.31; In 2.86 1.80 -0.68", "imaginary_wavenumber_cm⁻¹": 366, "over_the_lowest_site_eV": {"r²SCAN": 1.49, "HSE06": 1.49, "DD-PBE0": 1.5, "HISS": 1.56, "HSE06, relaxed": 1.49}, "prefactor_from_r²SCAN's_lowest_site_THz": {"100 °C": 120.0, "200 °C": 110.0, "300 °C": 110.0, "400 °C": 100.0}, "share_of_the_network's_resistance_in_r²SCAN": {"100 °C": "29%", "400 °C": "22%"}}, {"step": "the proton moves to another O", "top": "a saddle", "sites": ["InGa2Zn", "Ga3"], "H_moves_Å": 1.42, "film's_change": {"furthest_move": "O by 0.43 Å"}, "hydrogen": [{"nearest_O_Å": 1.2, "next_O_Å": 1.29, "between_those_O_Å": 2.36, "nearest_O's_metals": "Ga at 1.88 Å (4 O), Ga at 2.02 Å (5 O), Ga at 2.04 Å (5 O)", "Bader_charge_e": 0.6}], "atoms_within_3.5_Å_of_the_moving_H_xyz": "H 0.00 0.00 0.00; O 0.90 0.79 -0.11; O -0.85 -0.49 0.83; Ga 0.47 0.42 1.86; Ga 0.39 2.10 -1.36; O 1.95 -0.87 1.55; Zn -2.37 0.94 0.81; Ga 2.75 -0.01 -0.08; O -1.08 2.65 -0.42; O 2.35 -1.19 -1.37; O -0.94 1.92 2.17; In -1.36 -2.64 0.79; O 0.55 -3.03 -0.22; Ga 1.12 -2.53 -1.92; Ga 1.63 -2.72 1.24; O 0.33 1.53 -3.08", "imaginary_wavenumber_cm⁻¹": 1126, "over_the_lowest_site_eV": {"r²SCAN": 1.62, "HSE06": 1.67, "DD-PBE0": 1.73, "HISS": 1.9, "HSE06, relaxed": 1.67}, "prefactor_from_r²SCAN's_lowest_site_THz": {"100 °C": 1900.0, "200 °C": 590.0, "300 °C": 300.0, "400 °C": 200.0}, "share_of_the_network's_resistance_in_r²SCAN": {"100 °C": "16%", "400 °C": "10%"}}, {"step": "the proton moves to another O", "top": "a saddle", "sites": ["Ga3", "Ga3"], "H_moves_Å": 1.76, "film's_change": {"furthest_move": "O by 0.39 Å", "bonds_broken": "1 Ga–O"}, "hydrogen": [{"nearest_O_Å": 1.207, "next_O_Å": 1.28, "between_those_O_Å": 2.44, "nearest_O's_metals": "Ga at 1.84 Å (4 O), Ga at 1.89 Å (4 O)", "Bader_charge_e": 0.63}], "atoms_within_3.5_Å_of_the_moving_H_xyz": "H 0.00 0.00 0.00; O 0.20 -1.09 0.46; O -0.64 0.97 -0.52; Ga -1.41 -1.53 -0.31; O 1.25 1.34 1.33; O 2.06 0.01 -1.36; Ga 0.28 2.45 0.16; Ga 0.06 0.50 2.53; O -0.52 -1.81 -1.96; O -1.69 -0.16 2.18; Ga 1.38 -1.57 -1.98; O -2.83 -0.42 -0.58; Ga -1.68 1.14 -2.11; Ga 1.30 -2.05 1.68; Ga 1.40 1.36 -2.41; In 3.05 1.29 0.14; Zn -3.04 0.80 1.08; O -0.22 0.79 -3.24; O 1.54 2.77 -1.19; O 0.93 -0.99 3.17", "imaginary_wavenumber_cm⁻¹": 1146, "over_the_lowest_site_eV": {"r²SCAN": 1.64, "HSE06": 1.59, "DD-PBE0": 1.59, "HISS": 1.58, "HSE06, relaxed": 1.58}, "prefactor_from_r²SCAN's_lowest_site_THz": {"100 °C": 9500.0, "200 °C": 3300.0, "300 °C": 1800.0, "400 °C": 1200.0}, "share_of_the_network's_resistance_in_r²SCAN": {"100 °C": "0%", "400 °C": "0%"}, "sets_the_barrier_in": ["HISS"]}, {"step": "the film rearranges about the defect", "top": "a saddle", "sites": ["Ga3"], "H_moves_Å": 0.28, "film's_change": {"furthest_move": "O by 0.97 Å", "move_over_0.5_Å": "1 O, 1 Zn and 1 Ga", "bonds_broken": "4 Ga–O and 1 Zn–O", "bonds_made": "1 In–O, 3 Ga–O and 1 Zn–O"}, "hydrogen": [{"nearest_O_Å": 1.006, "next_O_Å": 1.74, "between_those_O_Å": 2.7, "nearest_O's_metals": "Ga at 1.87 Å (4 O), Ga at 1.94 Å (4 O)", "Bader_charge_e": 0.63}], "atoms_within_3.5_Å_of_the_moving_H_xyz": "H 0.00 0.00 0.00; O 0.54 0.71 0.47; O -0.91 -1.47 -0.17; Ga -0.82 1.32 1.58; Ga 0.64 -2.19 0.47; Ga 0.97 2.04 -0.87; O -2.11 1.21 0.18; O 2.01 -1.70 -0.65; O 0.27 1.36 -2.43; O 1.23 -1.66 2.15; O -1.80 0.06 2.57; Ga 0.31 -0.35 -3.24; Ga -3.14 -0.11 1.08; Ga -1.58 -2.64 -1.44; O 0.07 3.44 -0.06; Ga 2.17 -0.18 2.72", "imaginary_wavenumber_cm⁻¹": 70, "over_the_lowest_site_eV": {"r²SCAN": 1.51, "HSE06": 1.51, "DD-PBE0": 1.54, "HISS": 1.66, "HSE06, relaxed": 1.51}, "prefactor_from_r²SCAN's_lowest_site_THz": {"100 °C": 33.0, "200 °C": 30.0, "300 °C": 27.0, "400 °C": 26.0}, "share_of_the_network's_resistance_in_r²SCAN": {"100 °C": "0%", "400 °C": "0%"}, "sets_the_barrier_in": ["HSE06", "DD-PBE0", "HSE06, relaxed"]}, {"step": "the proton turns on its O", "top": "a saddle", "sites": ["Ga3"], "H_moves_Å": 2.03, "film's_change": {"furthest_move": "O by 0.26 Å"}, "hydrogen": [{"nearest_O_Å": 0.961, "next_O_Å": 2.23, "between_those_O_Å": 2.84, "nearest_O's_metals": "Ga at 1.82 Å (4 O), Ga at 1.95 Å (5 O)", "Bader_charge_e": 0.61}], "atoms_within_3.5_Å_of_the_moving_H_xyz": "H 0.00 0.00 0.00; O -0.65 0.68 -0.19; O -0.40 -1.52 1.58; O 2.13 -0.10 0.86; O 0.49 -2.07 -1.08; Ga -2.17 0.90 0.78; Ga 0.97 -0.50 2.28; Ga -0.32 1.88 -1.69; Ga -0.99 -2.42 0.03; O 1.49 1.56 -1.58; Ga 2.15 -1.57 -0.31; O 0.99 2.64 1.43; O -2.60 -1.83 -0.70; In 2.63 2.10 0.21; O -1.06 0.95 -3.11; O 0.21 0.67 3.41; O -1.28 3.16 -0.74", "imaginary_wavenumber_cm⁻¹": 298, "over_the_lowest_site_eV": {"r²SCAN": 1.54, "HSE06": 1.51, "DD-PBE0": 1.51, "HISS": 1.58, "HSE06, relaxed": 1.5}, "prefactor_from_r²SCAN's_lowest_site_THz": {"100 °C": 85.0, "200 °C": 84.0, "300 °C": 84.0, "400 °C": 86.0}, "share_of_the_network's_resistance_in_r²SCAN": {"100 °C": "0%", "400 °C": "0%"}, "sets_the_barrier_in": ["r²SCAN"]}], "long-range_barrier_eV": {"r²SCAN": 1.54, "HSE06": 1.51, "DD-PBE0": 1.54, "HISS": 1.58, "HSE06, relaxed": 1.51}, "its_range_across_methods": {"eV": 0.07, "percent_of_their_mean": 4}, "that_barrier_plus_the_lowest_site's_formation_energy_eV": {"r²SCAN": 0.62, "HSE06": 0.79, "DD-PBE0": 1.26, "HISS": 1.13, "HSE06, relaxed": 0.82}, "level_(+1/−1)_between_the_lowest_forms,_with_H⁻_alone_at_−1,_from_the_conduction_edge_eV": {"r²SCAN": 0.71, "HSE06": 0.56, "DD-PBE0": 0.08, "HISS": 0.16, "HSE06, relaxed": 0.54}, "that_level_with_the_lower_of_H⁻_and_a_hydroxyl_beside_two_trapped_electrons_eV": {"r²SCAN": 0.53, "HSE06": 0.29, "DD-PBE0": -0.18, "HISS": -0.09, "HSE06, relaxed": 0.25}, "methods_agree_on_that_one's_sign": false, "diffusivity": {"100 °C": {"log10_of_D_in_cm²/s": {"r²SCAN": -19.8, "HSE06": -20.2, "DD-PBE0": -20.4, "HISS": -21.4, "HSE06, relaxed": -20.0}, "range_in_decades": 1.6, "log10_of_D_at_the_edge": {"r²SCAN": -19.8, "HSE06": -20.2, "DD-PBE0": -25.3, "HISS": -23.6, "HSE06, relaxed": -20.0}, "proton's_over_deuteron's_in_r²SCAN": 2.6}, "200 °C": {"log10_of_D_in_cm²/s": {"r²SCAN": -15.6, "HSE06": -16.0, "DD-PBE0": -16.2, "HISS": -17.0, "HSE06, relaxed": -15.8}, "range_in_decades": 1.4, "log10_of_D_at_the_edge": {"r²SCAN": -15.6, "HSE06": -16.0, "DD-PBE0": -20.0, "HISS": -18.7, "HSE06, relaxed": -15.8}, "proton's_over_deuteron's_in_r²SCAN": 2.1}, "300 °C": {"log10_of_D_in_cm²/s": {"r²SCAN": -12.9, "HSE06": -13.2, "DD-PBE0": -13.4, "HISS": -14.2, "HSE06, relaxed": -13.1}, "range_in_decades": 1.2, "log10_of_D_at_the_edge": {"r²SCAN": -12.9, "HSE06": -13.2, "HSE06, relaxed": -13.1}, "proton's_over_deuteron's_in_r²SCAN": 1.9}, "400 °C": {"log10_of_D_in_cm²/s": {"r²SCAN": -11.0, "HSE06": -11.3, "DD-PBE0": -11.5, "HISS": -12.2, "HSE06, relaxed": -11.2}, "range_in_decades": 1.1, "log10_of_D_at_the_edge": {"r²SCAN": -11.0, "HSE06": -11.3, "DD-PBE0": -14.1, "HISS": -13.3, "HSE06, relaxed": -11.2}, "proton's_over_deuteron's_in_r²SCAN": 1.7}}, "Arrhenius_fit_of_D": {"activation_energy_eV": {"r²SCAN": 1.45, "HSE06": 1.48, "DD-PBE0": 1.49, "HISS": 1.53, "HSE06, relaxed": 1.46}, "log10_of_D0_in_cm²/s": {"r²SCAN": -0.2, "HSE06": -0.2, "DD-PBE0": -0.3, "HISS": -0.7, "HSE06, relaxed": -0.3}}, "notes": ["The defect was undone at 74 minima of charge +1, and the film gained under 0.05 eV at each."], "run_times": ["rough r²SCAN relaxations of a search, in our DFT code, 71 runs (174 atoms): 44 to 242 s each on 4 vCPUs (AMD EPYC, Intel Xeon).", "rough r²SCAN searches for saddles, from guesses or nudged elastic bands, with their descents, in our DFT code, 178 runs (175 atoms): 165 to 3,786 s each on 4 vCPUs (AMD EPYC, Intel Xeon).", "rough r²SCAN nudged elastic bands with twice the images, and their saddles and descents, in our DFT code (175 atoms): 474 s on 8 vCPUs (AMD EPYC).", "rough r²SCAN searches for saddles, from guesses or nudged elastic bands, with their descents, in our DFT code, 8 runs (175 atoms): 102 to 415 s each on 8 vCPUs (AMD EPYC, Intel Xeon).", "rough r²SCAN relaxations of a search, in our DFT code, 9 runs (174 atoms): 23 to 69 s each on 8 vCPUs (AMD EPYC).", "r²SCAN relaxation and single point, in our DFT code, 4 runs (175 atoms): 196 to 985 s each on 8 vCPUs (AMD EPYC, Intel Xeon).", "single points in HSE06, DD-PBE0, HISS, with the search for lower states, in our DFT code, 19 runs (175 atoms): 39 to 79 s each on one H100.", "HSE06 relaxation and single point, in our DFT code, 4 runs (175 atoms): 23 to 25 s each on one H100.", "the whole cell's rough r²SCAN force constants, by finite differences, in our DFT code, 19 runs (175 atoms): 136 to 185 s each on one H100.", "r²SCAN saddle search and single point, in our DFT code, 15 runs (175 atoms): 195 to 801 s each on 8 vCPUs (AMD EPYC, Intel Xeon).", "HSE06 saddle search and single point, in our DFT code, 15 runs (175 atoms): 27 to 45 s each on one H100.", "the molecule H₂ in each method, in our DFT code (2 atoms): 68 s on one H200."]}